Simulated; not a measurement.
{"formula": "Zr5AgSn3", "space_group": "P6_3/mcm", "property": "surface energy and work function", "of": {"face": "(0 0 0 1)", "terminations": ["Zr3Sn3, with Zr2Ag at 1.48 Å beneath it as cut", "Zr2Ag, with Zr3Sn3 at 1.48 Å beneath it as cut"]}, "method": {"name": "r²SCAN on a slab", "program": "dft", "known_error": "In our r²SCAN tests, work functions were 0.2 eV too low on average and up to 0.7 (37 faces of 16 crystals), and five elements' mean surface energies within 21% of measurement; compounds' are untested."}, "notes": ["The surface stress is rough: in our test on one face of a metal, it went from 0.8 to 1.9 N/m with the mesh and the thickness.", "The cut breaks 18.2 Zr–Sn (3.07 to 3.12 Å), 12.1 Zr–Zr (2.96 to 3.48 Å), 4.5 Zr–Ag (2.89 Å) and 1.5 Ag–Ag (2.96 Å) bonds per nm², for the two new faces together.", "The slab's two sides differ, so its energy and stress are their means, and any pair of numbers is in the order of the terminations.", "The slab is bare and stoichiometric. A learned potential (PET-OMat) chose its cut and starting positions, from which r²SCAN relaxed it, with its middle held. A reconstruction may have been missed, and no other thickness was tried.", "The values leave out spin–orbit coupling."], "values": {"mean_surface_energy_J_per_m2": 1.54, "work_function_eV": [4.01, 3.11], "mean_tensile_surface_stress_averaged_over_directions_N_per_m": 1.5, "outer_atoms_move_out_from_slab_middle_A": [{"Zr": -0.13, "Sn": 0.08}, {"Zr": -0.22, "Ag": -0.13}]}, "structure": {"cell": {"a": 8.735, "c": 5.925}, "sites": [["Zr", "4d", "1/3", "2/3", 0], ["Zr", "6g", 0.2843, 0, 0.25], ["Ag", "2b", 0, 0, 0], ["Sn", "6g", 0.6235, 0, 0.25]], "relaxed_in": "r²SCAN", "starting_structure": "a calculated one from the Materials Cloud three-dimensional crystals database, as copied in the data set Massive Atomic Diversity", "slab": {"atoms": 36, "thickness_A": 11.8, "surface_cell": {"a": 8.73, "b": 8.73, "gamma": 120.0}}}, "ground_state": {"method": "r²SCAN", "program": "dft", "energy_above_hull_meV_per_atom": 13, "magnetic_order": "none"}, "notes_on_the_results": {"notes": ["Another cut of this face gives 1.54 J/m².", "Another cut of this face gives 1.55 J/m², as the mean of its two sides."]}, "run_times": {"this_property": ["The learned potential PET-OMat, first guess at the structure, which DFT may not use (18 atoms): 8 s on 4 vCPUs (AMD EPYC).", "The learned potential PET-OMat, screening and relaxations of candidate slabs, 4 runs: from 53 s (at most 112 atoms, 1 face) to 3.5 min (at most 112 atoms, 12 faces) on 16 vCPUs, summing to 6.5 min.", "r²SCAN relaxation in a fixed cell, 6 runs (cell with vacuum): from 22 s (36 atoms, 25 k-points, 5 steps) to 4.0 min (108 atoms, 12 k-points, 7 steps) on 16 vCPUs, summing to 11 min.", "r²SCAN single point, 11 runs: from 9 s (18 atoms, 539 k-points) to 4.3 min (108 atoms, 24 k-points, cell with vacuum) on 16 vCPUs, summing to 16 min.", "Together these used 8.9 vCPU-hours.", "These runs were for 6 cuts of its faces together."]}}